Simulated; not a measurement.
{"formula": "LiTiCoGe", "space_group": "F-43m", "property": "Bader charges", "method": {"name": "r²SCAN, with Bader's analysis of the density", "program": "our DFT code", "known_error": "In our tests on over 100 crystals, our DFT code's and VASP's mean charges of an element differed by 0.01 e in the median, and by about 0.3 e at most, in perchlorates, where our DFT code's match a calculation with all the electrons."}, "notes": ["A Bader charge is not an oxidation state: in a salt it's usually smaller, and in an alloy it also counts how the atoms share the space.", "Our own script averages the atoms' charges, and gives any maximum of the density on a bond between two like atoms of a non-metal or metalloid to those atoms.", "The remaining notes are on the crystal's structure and ground state.", "In an intermetallic compound, boride, carbide or silicide of a transition metal, the gap in r²SCAN can be too wide as well as too narrow."], "values": {"mean_charges_e": {"Li": 0.82, "Ti": 1.23, "Co": -1.08, "Ge": -0.96}, "mean_basin_volumes_Å3": {"Li": 2.8, "Ti": 10.6, "Co": 15.7, "Ge": 19.2}}, "structure": {"cell": {"a": 5.785}, "sites": [["Li", "4a", 0, 0, 0], ["Ti", "4c", 0.25, 0.25, 0.25], ["Co", "4b", 0.5, 0.5, 0.5], ["Ge", "4d", 0.75, 0.75, 0.75]], "relaxed_in": "r²SCAN", "starting_structure": "a calculated one from the Open Quantum Materials Database"}, "ground_state": {"method": "r²SCAN", "program": "our DFT code", "energy_above_hull_meV_per_atom": 0, "magnetic_order": "none"}, "run_times": {"this_property": ["Our DFT code, r²SCAN single point with Bader charges (4 atoms, 9×9×9 k-mesh): 11 s on 4 vCPUs (Intel Xeon)."]}}